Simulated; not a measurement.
{"formula": "Mg14GaAl", "space_group": "Amm2", "property": "Bader charges", "method": {"name": "r²SCAN, with Bader's analysis of the density", "program": "our DFT code", "known_error": "In our tests on over 100 crystals, our DFT code's and VASP's mean charges of an element differed by 0.01 e in the median, and by about 0.3 e at most, in perchlorates, where our DFT code's match a calculation with all the electrons."}, "notes": ["A Bader charge is not an oxidation state: in a salt it's usually smaller, and in an alloy it also counts how the atoms share the space.", "Our own script averages the atoms' charges, and gives any maximum of the density on a bond between two like atoms of a non-metal or metalloid to those atoms.", "Electrons between the atoms, as in an electride, count as an atom's unless the density has a maximum there."], "caution": "Some of these results are doubtful; see the notes after them.", "values": {"mean_charges_e": {"Mg": null, "Ga": -2.9, "Al": -3.08}, "mean_basin_volumes_Å3": {"Mg": 14.1, "Ga": 46.6, "Al": 49.7}, "electrons_outside_the_atoms_per_formula_unit": null}, "structure": {"cell": {"a": 10.11, "b": 6.315, "c": 10.804}, "sites": [["Mg", "2a", 0, 0, 0], ["Mg", "2a", 0, 0, 0.4997], ["Mg", "4c", 0.2531, 0, 0.168], ["Mg", "4c", 0.2525, 0, 0.6677], ["Mg", "4d", 0, 0.2499, 0.252], ["Mg", "4e", 0.5, 0.2497, 0.7476], ["Mg", "8f", 0.2616, 0.2494, 0.9207], ["Ga", "2b", 0.5, 0, 0.0032], ["Al", "2b", 0.5, 0, 0.5029]], "relaxed_in": "r²SCAN", "starting_structure": "a calculated one from the Alexandria database"}, "ground_state": {"method": "r²SCAN", "program": "our DFT code", "energy_above_hull_meV_per_atom": 34, "magnetic_order": "none"}, "notes_on_the_results": {"notes": ["The density has maxima away from the nuclei, whose 5.24 electrons per formula unit belong to no atom.", "Some are so faint that a small change of the density could remove them. Mg has +0.80 e with them and about +0.70 without, so its charge is not settled.", "The basins leave out 15% of the cell, where the density is under 0.001 electrons per bohr³ or belongs to no atom."]}, "run_times": {"this_property": ["Our DFT code, r²SCAN single point with Bader charges (16 atoms, 640 k-points): 57 s on 16 vCPUs (Intel Xeon)."]}}